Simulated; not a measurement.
{"material": "amorphous In₄₁Sn₃₆Al₂₃ oxide", "nominal_atomic_percent": {"Al": 8.58, "In": 15.3, "O": 62.69, "Sn": 13.43}, "how_its_cells_were_made": "The learned potential PET-MAD-S 1.6 cooled 6 melts of about 100 atoms (starting temperature 3600 to 3800 K) at 79 to 84 K/ps, with its pressure corrected to DFT's, to 45% of their starting temperature, and then to 300 K in a few ps. VASP, in r²SCAN+rVV10 without spin, then relaxed each glass's atoms and volume at 0 K. Springs kept the hot anions from pairing. So fast a quench leaves more disorder than a real glass has, and the composition may really crystallise or unmix.", "cell": "Number 3 of 6. One cell's values scatter about the glass's.", "atoms_in_the_cell": {"Al": 9, "In": 15, "O": 62, "Sn": 13}, "structure": {"method": "A learned potential's quench, last relaxed in r²SCAN+rVV10 by our DFT code.", "cubic_cell_side_angstrom": 10.691, "positions_angstrom": {"Al": [[5.67, 3.58, 1.22], [10.32, 0.24, 10.0], [8.41, 6.44, 9.01], [8.7, 3.82, 2.02], [4.26, 0.65, 8.42], [7.15, 1.51, 3.25], [0.78, 2.64, 8.07], [7.83, 10.09, 1.43], [2.26, 1.83, 10.58]], "In": [[6.19, 6.14, 6.39], [3.37, 5.8, 10.67], [0.57, 9.18, 4.19], [4.82, 0.64, 1.08], [8.58, 3.82, 6.8], [8.82, 8.8, 7.45], [6.05, 4.33, 9.02], [3.4, 7.21, 4.9], [6.11, 1.19, 6.47], [3.77, 3.69, 6.11], [0.85, 6.2, 2.75], [1.51, 10.23, 7.16], [6.38, 9.13, 4.67], [8.65, 6.76, 1.36], [0.82, 3.13, 5.05]], "O": [[7.71, 7.63, 5.74], [3.96, 10.27, 2.65], [1.64, 3.16, 9.63], [7.16, 10.41, 3.05], [0.82, 1.0, 0.44], [7.62, 10.24, 6.31], [3.42, 2.52, 4.34], [7.54, 4.85, 5.23], [5.03, 7.91, 3.57], [2.39, 7.59, 3.12], [4.87, 7.83, 6.4], [7.51, 1.83, 4.98], [10.03, 2.26, 6.4], [5.81, 2.11, 2.28], [7.19, 6.09, 10.4], [1.73, 3.73, 6.9], [9.62, 3.52, 0.58], [4.89, 4.83, 7.38], [1.93, 4.85, 4.08], [10.15, 9.23, 9.51], [1.47, 5.9, 9.32], [4.26, 1.96, 7.21], [0.93, 0.95, 8.57], [6.81, 0.36, 0.4], [6.75, 3.01, 10.51], [7.03, 4.52, 2.03], [4.81, 5.52, 4.77], [1.64, 1.09, 5.63], [5.02, 0.06, 5.07], [4.46, 4.48, 2.31], [3.67, 1.0, 9.99], [0.74, 2.73, 3.02], [2.48, 7.71, 0.4], [4.82, 9.27, 0.33], [7.52, 6.94, 3.19], [7.13, 2.64, 7.77], [4.6, 4.2, 10.49], [9.54, 5.23, 2.8], [10.29, 9.78, 6.33], [3.12, 2.2, 1.39], [1.71, 4.91, 1.21], [10.49, 7.31, 4.32], [9.1, 0.98, 8.99], [10.22, 4.97, 5.74], [7.58, 5.33, 7.93], [3.55, 9.95, 7.71], [9.43, 10.65, 1.03], [10.61, 7.65, 1.46], [4.97, 6.81, 1.25], [7.56, 8.46, 0.92], [2.39, 9.22, 5.31], [9.74, 10.68, 3.87], [5.98, 0.31, 8.47], [1.63, 8.41, 8.44], [9.78, 6.89, 7.75], [1.48, 10.63, 3.01], [7.47, 8.0, 8.78], [4.6, 6.99, 9.21], [2.4, 6.54, 6.66], [8.69, 2.19, 2.66], [9.76, 6.22, 10.23], [10.3, 4.06, 8.36]], "Sn": [[8.85, 6.23, 4.62], [2.72, 3.58, 2.71], [0.69, 5.68, 7.31], [3.1, 0.37, 4.38], [5.75, 5.93, 3.0], [3.49, 7.94, 7.87], [9.14, 0.65, 5.61], [3.76, 8.43, 1.87], [7.31, 1.41, 9.48], [0.65, 7.79, 10.18], [0.3, 4.5, 10.34], [6.1, 7.84, 10.36], [10.58, 1.05, 2.28]]}}, "density": {"method": "The volume that VASP's r²SCAN+rVV10 gave after the learned potential's quench.", "known_error": "It was 4% from the measured density (root mean square) in 45 oxide glasses and dense films.", "g_per_cm3": 6.12}, "thermal_conductivity": {"method": "Calculated by the harmonic theory of Allen and Feldman, in r²SCAN+rVV10 without spin, by our plane-wave PAW DFT code. That relaxed the cell's atoms again at its volume, to 0.003 eV/Å, and found its force constants by perturbation theory, at 500 eV and Γ. They were interpolated to 4×4×4 wavevectors, with the long-ranged forces of the Born charges. A mode's diffusivity sums its couplings to the others by the heat flux, and we gave that sum's delta function a Gaussian's standard deviation of 1.2 meV, which is four spacings of the lower half of the modes. The modes have Bose–Einstein statistics, and the structure is frozen at every temperature. Anharmonicity, the long free paths of sound waves, any electrons' heat and a film's interfaces are left out.", "known_error": "It usually reads low, and it failed its check on films. For about 55 bulk oxide glasses at room temperature, it gave a median 0.8 of the measured value, and 0.65 to 1.1 for eight in ten. About a quarter of those were measured as diffusivities, which we multiplied by our own heat capacities. For 19 oxide and nitride films the median was 0.8 too, but that range was 0.5 to 1.6, and it predicted the changes between one laboratory's films no better than assuming none. In–Zn and In–Ga–Zn oxides read 0.45 to 0.75, and no oxide of Hf or Zr could be checked. Other temperatures are nearly unchecked, and the cold values can be much lower still, as Si₃N₄'s was at 100 K.", "at_300_k_w_per_m_k": 0.828, "along_x_y_and_z_at_300_k_w_per_m_k": [0.902, 0.738, 0.845], "by_temperature_w_per_m_k": {"100 K": 0.423, "150 K": 0.578, "200 K": 0.692, "250 K": 0.772, "300 K": 0.828, "400 K": 0.898, "500 K": 0.936, "600 K": 0.959}}, "dielectric_response": {"method": "Perturbation theory in r²SCAN+rVV10 by our DFT code, on a shifted 2×2×2 mesh, with the ions' part from the harmonic modes at Γ. One soft mode can dominate that part in a cell.", "known_error": "These weren't themselves checked against measurements. In 356 oxide cells both constants were a median 2% above those of a method in VASP, whose static constant erred by about 25% against measured oxides. That one was 1.6 to 1.8 times too high for five of nine films with much La or Zr, and only 0.4 to 0.6 of the four highest measured constants, those of Nb₂O₅, SrTa₂O₆, LaLuO₃ and a bismuth borate.", "electronic_dielectric_constant": 4.01, "static_dielectric_constant": 14.5, "mean_born_charges_e": {"Al": 2.9, "In": 3.3, "O": -2.06, "Sn": 4.01}}, "run_times": ["r²SCAN+rVV10 relaxation, perturbation theory with a field and Allen–Feldman sums in our DFT code (99 atoms): 597 s on 16 vCPUs (AMD EPYC)."]}